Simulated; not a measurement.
{"formula": "Ba2BeSb2", "space_group": "Ibam", "property": "effective masses", "method": {"name": "r²SCAN+rVV10 without spin–orbit coupling or phonons, as the bare bands' conductivity masses, averaged over each edge's carriers at 300 K", "program": "The DFT code and BoltzTraP2 26.3.1", "known_error": "In our tests against HSE06 with spin–orbit coupling, r²SCAN's mean masses were 8% off for the electrons of 12 semiconductors and 13% off for the holes of nine, which were mostly too light."}, "notes": ["A carrier's mass is the harmonic mean over directions.", "The distance to the next band is the least at one k-point, among the states within 0.1 eV of the edge.", "Spin–orbit coupling on its heavy atoms can change the masses markedly.", "Coordinates of k are in the reciprocal axes of the conventional cell.", "The remaining notes are on the crystal's structure and ground state.", "Without spin–orbit coupling, a narrow gap in r²SCAN+rVV10 of a compound of Sb, Te, Hg or Tl can be too wide as well as too narrow.", "With spin–orbit coupling a gap in r²SCAN+rVV10 is usually too narrow, so it needn't be nearer the real one than the gap without."], "structure": {"cell": {"a": 7.118, "b": 13.997, "c": 6.774}, "sites": [["Ba", "8j", 0.2008, 0.3628, 0], ["Be", "4a", 0, 0, 0.25], ["Sb", "8j", 0.1916, 0.1042, 0]], "relaxed_in": "r²SCAN+rVV10", "starting_structure": "a calculated one, made by putting other elements into a structure from the Materials Project or the Crystallography Open Database and relaxing it with the learned potential PET-OMat"}, "values": {"electron_mass_mₑ": 0.43, "electron_masses_by_direction_mₑ": {"along c": 0.2, "along b": 0.89, "along a": 1.1}, "electron_density_of_states_mass_mₑ": 0.55, "effective_density_of_conduction_states_at_300_K_per_cm3": 1e+19, "conduction_bottom_at": "zone-boundary point k = (0, 1, 0)", "distance_to_the_next_conduction_band_eV": 0.1, "hole_mass_mₑ": 0.54, "hole_masses_by_direction_mₑ": {"along a": 0.33, "along c": 0.6, "along b": 1.1}, "hole_density_of_states_mass_mₑ": 1.5, "effective_density_of_valence_states_at_300_K_per_cm3": 4.5e+19, "valence_top_at": "near k = (0, 0.08, 0.17)", "distance_to_the_next_valence_band_eV": 0.0}, "ground_state": {"method": "r²SCAN+rVV10", "program": "dft", "energy_above_hull_meV_per_atom": 20, "magnetic_order": "none"}, "run_times": {"this_property": ["r²SCAN+rVV10 single point with band energies, 6 runs (10 atoms, 75 k-points): from 6 s (bands at 32 k-points) to 29 s (bands at 320 k-points) on 16 vCPUs (Intel Xeon), summing to 1.9 min.", "r²SCAN+rVV10 single point with band energies (10 atoms, 75 k-points, bands at 1 k-point): 14 s on 4 vCPUs (Intel Xeon).", "BoltzTraP2, band interpolation and Boltzmann transport (10 atoms, 5 bands, 683 irreducible k-points): 13 s on 4 vCPUs (AMD EPYC).", "Together these used 32 vCPU-minutes."]}}